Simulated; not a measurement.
{"formula": "CrMn2Zn", "space_group": "P4/mmm", "property": "magnetocrystalline anisotropy and orbital moments", "method": {"name": "r²SCAN with spin–orbit coupling, in the projected form, by second variation, summed by tetrahedra", "program": "dft", "known_error": "On 20 ferromagnetic metals in our tests, given their measured structures and orders, it had the measured easy direction for 16 and the anisotropy constant within a factor of two for 10, but another order can reverse its sign. r²SCAN has no unique form for spins that can tilt. On 60 random magnets with small cells, in the DFT code but with smearing, older PAW data and coarser k-meshes, the spin–orbit part in its multicollinear form, which we trust less, differed from the projected form's by a median of 21%, and had the other sign for 6. In the projected form, second variation came within 10% of self-consistent runs for 56 of the 58 of those that had both."}, "notes": ["These values belong to the calculated collinear order, which may well not be the real one, and another order would have others.", "In the calculated order, spins are opposed in all of the Cr–Mn pairs at 2.63 Å and in none of the Cr–Cr pairs at 3.03 Å. The real crystal's pattern can be another.", "The anisotropy field is 2K/M, the magnetic hardness is √(K/μ₀M²), and the bound on the energy product is for a coercivity as large as that field.", "The anisotropy is for 0 K, and includes the dipolar energy. We haven't tested the orbital moments against measurements.", "The remaining notes are on the crystal's structure and ground state.", "r²SCAN puts the magnetic metals Cr, Fe and Co too low in energy beside many of their compounds, so one that has been made can seem unstable, most of all where that element is among its competing phases.", "r²SCAN can give a metal moments that are too large, or that the real one lacks, and can choose the wrong order.", "r²SCAN's large moments on Mn made several metals' volumes over 5% too large in our tests."], "values": {"anisotropy_constant_MJ_per_m3": 0.2, "anisotropy_energy_meV_per_magnetic_atom": 0.024, "easy_axis": "c", "direction_is_clear_of_the_k_point_error": true, "anisotropy_field_T": 0.58, "magnetic_hardness_parameter": 0.57, "bound_on_the_energy_product_kJ_per_m3": 154, "spin_magnetisation_T": 0.88, "orbital_moments_μB": {"spins along c": {"Cr": -0.015, "Mn": 0.007, "Zn": -0.003}, "spins along a": {"Cr": -0.015, "Mn": 0.008, "Zn": -0.002}}}, "structure": {"cell": {"a": 3.029, "c": 6.172}, "sites": [["Cr", "1a", 0, 0, 0], ["Mn", "2h", 0.5, 0.5, 0.2487], ["Zn", "1b", 0, 0, 0.5]], "relaxed_in": "r²SCAN", "starting_structure": "a calculated one from the Alexandria database"}, "ground_state": {"method": "r²SCAN", "program": "dft", "energy_above_hull_meV_per_atom": 9, "magnetic_order": "ferrimagnetic"}, "notes_on_the_results": {"notes": ["Spin–orbit coupling is added to the collinear state by second variation. In r²SCAN the spin moments within atomic spheres are Cr −2.98, Mn 3.72, Zn −0.07 μB. The magnetic atoms are taken to be those of Cr and Mn.", "The easy axis is c. Spins at right angles to it, along a, cost 0.0238 meV per magnetic atom more, so K = 0.202 MJ/m³, to within about 0.029 from the k-points and how they are summed.", "In meV per magnetic atom, the energy along a less that along c is made of +0.051 from spin–orbit coupling in second variation with smearing, −0.002 from removing the smearing and −0.025 from the dipolar fields between the atoms (without a sample's shape). Half the change in each element's spin–orbit energy is Cr +0.024, Mn +0.023, Zn +0.005. That splits what two elements cause together equally between them, and would add up to the first part if second order were exact.", "Orbital moments are means over a site's atoms, projected on orthogonalised (Löwdin) atomic orbitals, in second variation, and positive where parallel to the atom's spin.", "The dipolar part is summed over the spin density of the run without spin–orbit coupling. It leaves out each atom's field on itself, taking an atom to be all the points that lie nearest to it.", "In its projected form, r²SCAN sees the spin density only along the direction that is being tested, so a tilt of the spins away from that direction has no exchange field.", "The finest k-mesh has 6,912 points. The directions' energies are summed on it by tetrahedra, which have no smearing but converge more slowly with the k-mesh. The density, the spin and orbital moments and the elements' shares have a Gaussian smearing of 0.1 eV. The PAW data and the cutoff, of 528 eV, are the defaults of the DFT code."]}, "run_times": {"this_property": ["r²SCAN single point (4 atoms, 864 k-points, spin-polarised): 22 s on 4 vCPUs (Intel Xeon).", "NumPy and SciPy, dipolar sum over the spin density: 2 s on 4 vCPUs (Intel Xeon).", "r²SCAN single point with force-theorem magnetic anisotropy, continued from the converged state (4 atoms, 864 k-points, 6,912-point k-mesh for the non-self-consistent bands, spin-polarised): 2.5 min on 4 vCPUs (Intel Xeon).", "Together these used 12 vCPU-minutes."]}}